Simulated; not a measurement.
{"material": "Al0.75Sc0.25N with Y on 4.17% of the cation sites, stress-free", "series": ["Wurtzites with 2 Y on cation sites, in a cell of 48 formula units, stress-free: the host changes", "Al0.75Sc0.25N with 2 X on cation sites, in a cell of 48 formula units, stress-free: the element X changes", "Al0.75Sc0.25N with n Y on cation sites, in a cell of 48 formula units, stress-free: the number n changes"], "method": "Plane-wave PAW DFT in our DFT code, with static nuclei, in a neutral periodic cell of 48 formula units, Al34Sc12Y2N48. Structures were searched with the learned potential PET-MAD, which also proposed the steps, and relaxed on r²SCAN+rVV10's forces at the k-point (¼, ¼, ¼). Values in r²SCAN, PBEsol and LDA are each relaxed again in that functional, on its own lattice, and HSE06's are single points on the r²SCAN+rVV10 structures. Energies, gaps and charges are taken on four k-points that include Γ, after a search for lower electronic states, which also tries spin in the main method, and in the others if the gap is narrow. A gap is between the last filled and the first empty level there, a defect's included. The smooth cutoff is centred at 570 eV, or 510 eV in HSE06. The cell's size and c/a are free, and it keeps its hexagonal or cubic shape. The cations are in one fixed quasi-random arrangement. Coordinations are Hoppe's effective ones, with their weighted bond lengths. The layered structure is the wurtzite's own cell, relaxed with each column's mean buckling held at zero, so it needn't be a minimum. Rock salt and zinc blende have a quasi-random arrangement of their own. Two cells' levels are lined up by the mean electrostatic potential at their N atoms. There is no vibrational, surface or interface energy.", "known_errors": ["The checks against measurements give mean differences, for r²SCAN+rVV10 unless another method is named. Our marks were set beforehand. A value's is in brackets, and changes between compositions or stresses have to be within 50% of their size, with 80% going the right way.", "The lattice constant a, against AlScN and GaScN films: 0.8% off on 13 values (mark 1%); the changes are 31% off; 9 of 9 go the right way. This met our marks.", "The ratio c/a, against AlScN, AlBN, GaScN and ZnMgO films: 0.9% off on 20 values (mark 1.5%); the changes are 33% off; 12 of 12 go the right way. This met our marks.", "The HSE06 gap, against AlScN, AlBN, AlYN and ZnMgO films: 12% off on 13 values (mark 10%); the changes are 39% off; 7 of 8 go the right way. This missed our marks.", "The dopant's share past which rock salt is lower than wurtzite, against where it first appears in films: 33% off on 4 values (mark 25%). This missed our marks. It's 49% against 35 to 40% in AlScN, 37% against 58% in ZnMgO, and 19% against 30% in AlCrN.", "Other dopants weren't checked, nor the effects of vacancies or strain.", "VASP's r²SCAN+rVV10 differs by 1% on 7 energies (of 339 meV per formula unit on average).", "In undoped crystals, on 33 energies (of 350 meV per formula unit on average), the differences from the RPA are 3% for r²SCAN+rVV10, 5% for r²SCAN, 9% for PBEsol, 6% for LDA and 4% for HSE06.", "A doped cell's stress-free phases are searched twice, the second time harder. So a lower form may remain.", "Another quasi-random arrangement of the dopants changed 36 energies between phases by 5% on average, and 27 meV per formula unit at most."], "energy_over_the_wurtzite_phase_meV_per_formula_unit": {"layered hexagonal (held flat)": {"r²SCAN+rVV10": 129.9, "r²SCAN": 140.1, "PBEsol": 89.7, "LDA": 83.3, "HSE06": 125.7, "methods_agree_on_the_sign": "yes"}, "rock salt": {"r²SCAN+rVV10": 192.4, "r²SCAN": 237.0, "PBEsol": 106.7, "LDA": 88.7, "HSE06": 195.8, "methods_agree_on_the_sign": "yes"}, "zinc blende": {"r²SCAN+rVV10": 114.8, "r²SCAN": 113.7, "PBEsol": 107.2, "LDA": 111.0, "HSE06": 118.5, "methods_agree_on_the_sign": "yes"}}, "lowest_of_these": {"r²SCAN+rVV10": "wurtzite", "r²SCAN": "wurtzite", "PBEsol": "wurtzite", "LDA": "wurtzite", "HSE06": "wurtzite"}, "changes": {"from": "AlN with Sc on 25% of the cation sites, stress-free", "the layered hexagonal (held flat) phase's energy over the wurtzite phase's, in meV per formula unit": {"r²SCAN+rVV10": 18.3, "r²SCAN": 17.8, "PBEsol": 14.9, "LDA": 16.9, "HSE06": 16.0, "methods_agree_on_the_sign": "yes"}, "the rock salt phase's energy over the wurtzite phase's, in meV per formula unit": {"r²SCAN+rVV10": 34.7, "r²SCAN": 34.6, "PBEsol": 32.2, "LDA": 35.3, "HSE06": 35.5, "methods_agree_on_the_sign": "yes"}, "the zinc blende phase's energy over the wurtzite phase's, in meV per formula unit": {"r²SCAN+rVV10": 15.0, "r²SCAN": 14.8, "PBEsol": 13.8, "LDA": 14.5, "HSE06": 14.8, "methods_agree_on_the_sign": "yes"}, "the wurtzite phase's gap, in eV": {"r²SCAN+rVV10": -0.15, "r²SCAN": -0.16, "PBEsol": -0.11, "LDA": -0.11, "HSE06": -0.12, "methods_agree_on_the_sign": "yes"}, "the wurtzite phase's last filled and first empty levels, in eV": {"HSE06": [0.05, -0.07]}}, "phases": {"wurtzite": {"search": "PET-MAD relaxed 51 starts, of which 51 kept this phase, and r²SCAN+rVV10 refined 2.", "r²SCAN+rVV10": {"a_A": 3.249, "c_A": 5.025, "c_over_a": 1.546, "mean_u": 0.3923, "least_and_most_buckling_of_a_column_A": [0.26, 0.64], "volume_per_cation_site_A3": 22.97, "by_element": {"Al": {"coordination": 4.0, "bond_A": 1.905, "bader_charge_e": 2.49}, "Sc": {"coordination": 4.0, "bond_A": 2.08, "bader_charge_e": 1.89}, "Y": {"coordination": 4.0, "bond_A": 2.201, "bader_charge_e": 1.97}, "N": {"coordination": 3.7, "bond_A": 1.938, "bader_charge_e": -2.32}}}, "r²SCAN": {"a_A": 3.252, "c_A": 5.038}, "PBEsol": {"a_A": 3.255, "c_A": 5.012}, "LDA": {"a_A": 3.231, "c_A": 4.962}, "gap_eV": {"r²SCAN+rVV10": 3.78, "r²SCAN": 3.81, "PBEsol": 3.32, "LDA": 3.29, "HSE06": 4.69}}, "layered hexagonal (held flat)": {"r²SCAN+rVV10": {"a_A": 3.421, "c_A": 4.308, "c_over_a": 1.259, "mean_u": 0.5, "least_and_most_buckling_of_a_column_A": [0.0, 0.0], "volume_per_cation_site_A3": 21.83, "by_element": {"Al": {"coordination": 4.5, "bond_A": 1.973, "bader_charge_e": 2.51}, "Sc": {"coordination": 4.8, "bond_A": 2.109, "bader_charge_e": 1.88}, "Y": {"coordination": 4.9, "bond_A": 2.199, "bader_charge_e": 1.96}, "N": {"coordination": 4.5, "bond_A": 2.007, "bader_charge_e": -2.33}}}, "r²SCAN": {"a_A": 3.425, "c_A": 4.315}, "PBEsol": {"a_A": 3.427, "c_A": 4.296}, "LDA": {"a_A": 3.401, "c_A": 4.256}, "gap_eV": {"r²SCAN+rVV10": 2.11, "r²SCAN": 2.13, "PBEsol": 1.69, "LDA": 1.64, "HSE06": 2.95}, "last_filled_and_first_empty_levels'_shifts_from_the_wurtzite_phase_eV": {"HSE06": [1.31, -0.42]}}, "rock salt": {"search": "PET-MAD relaxed 51 starts, of which 51 kept this phase, and r²SCAN+rVV10 refined 2.", "r²SCAN+rVV10": {"a_A": 4.216, "volume_per_cation_site_A3": 18.74, "by_element": {"Al": {"coordination": 5.8, "bond_A": 2.07, "bader_charge_e": 2.52}, "Sc": {"coordination": 5.9, "bond_A": 2.163, "bader_charge_e": 1.89}, "Y": {"coordination": 5.9, "bond_A": 2.225, "bader_charge_e": 1.96}, "N": {"coordination": 5.8, "bond_A": 2.094, "bader_charge_e": -2.34}}}, "r²SCAN": {"a_A": 4.222}, "PBEsol": {"a_A": 4.216}, "LDA": {"a_A": 4.181}, "gap_eV": {"r²SCAN+rVV10": 1.79, "r²SCAN": 1.81, "PBEsol": 1.31, "LDA": 1.23, "HSE06": 2.61}, "last_filled_and_first_empty_levels'_shifts_from_the_wurtzite_phase_eV": {"HSE06": [1.18, -0.9]}}, "zinc blende": {"search": "PET-MAD relaxed 51 starts, of which 51 kept this phase, and r²SCAN+rVV10 refined 2.", "r²SCAN+rVV10": {"a_A": 4.526, "volume_per_cation_site_A3": 23.18, "by_element": {"Al": {"coordination": 4.0, "bond_A": 1.911, "bader_charge_e": 2.48}, "Sc": {"coordination": 4.0, "bond_A": 2.07, "bader_charge_e": 1.86}, "Y": {"coordination": 4.0, "bond_A": 2.193, "bader_charge_e": 1.95}, "N": {"coordination": 3.8, "bond_A": 1.944, "bader_charge_e": -2.31}}}, "r²SCAN": {"a_A": 4.532}, "PBEsol": {"a_A": 4.529}, "LDA": {"a_A": 4.492}, "gap_eV": {"r²SCAN+rVV10": 3.15, "r²SCAN": 3.18, "PBEsol": 2.69, "LDA": 2.68, "HSE06": 3.93}, "last_filled_and_first_empty_levels'_shifts_from_the_wurtzite_phase_eV": {"HSE06": [-0.03, -0.78]}}}, "r²SCAN+rVV10_structure_of_the_wurtzite_phase": {"cell_A": [[9.748, 0.0, 0.0], [0.0, 11.256, 0.0], [0.0, 0.0, 10.049]], "fractional_positions": {"Al": "0.9986 0.0043 0.0011; 0.1620 0.2507 0.0016; 0.0012 0.1616 0.2512; 0.1637 0.4050 0.2498; 0.9950 0.9996 0.5015; 0.1528 0.2532 0.5021; 0.9964 0.1602 0.7517; 0.1625 0.4158 0.7545; 0.9998 0.4936 0.0019; 0.1616 0.9244 0.2556; 0.0000 0.5003 0.5083; 0.1586 0.7547 0.5154; 0.9947 0.6679 0.7517; 0.1622 0.9232 0.7486; 0.3321 0.1747 0.2634; 0.5019 0.4107 0.2559; 0.5106 0.2495 0.5000; 0.3327 0.4955 0.0086; 0.5018 0.7493 0.9964; 0.5062 0.9232 0.2572; 0.5097 0.7536 0.5061; 0.5017 0.9148 0.7468; 0.8358 0.2447 0.0070; 0.6663 0.1613 0.2579; 0.6728 0.9969 0.5046; 0.8346 0.2399 0.4998; 0.6741 0.1556 0.7464; 0.6644 0.5036 0.0059; 0.8331 0.7525 0.9945; 0.8326 0.9252 0.2537; 0.6700 0.5053 0.5017; 0.8329 0.7519 0.5101; 0.6701 0.6755 0.7542; 0.8402 0.9161 0.7485", "Sc": "0.1642 0.7550 0.9783; 0.3307 0.0026 0.0071; 0.5044 0.2524 0.0006; 0.3329 0.9968 0.4828; 0.3287 0.1679 0.7334; 0.5001 0.4178 0.7444; 0.3363 0.6748 0.2435; 0.3283 0.4951 0.4845; 0.3372 0.6648 0.7392; 0.6726 0.9941 0.9932; 0.8319 0.4078 0.2454; 0.6643 0.6757 0.2431", "Y": "0.0025 0.6720 0.2465; 0.8333 0.4090 0.7444", "N": "0.9996 0.0020 0.1927; 0.1658 0.2434 0.1941; 0.9995 0.1616 0.4399; 0.1455 0.4099 0.4367; 0.0008 0.0003 0.6900; 0.1427 0.2570 0.6907; 0.9983 0.1688 0.9441; 0.1663 0.4153 0.9458; 0.0117 0.4852 0.1865; 0.1780 0.7746 0.1815; 0.9982 0.6667 0.4678; 0.1468 0.9099 0.4431; 0.0174 0.5108 0.6955; 0.1537 0.7591 0.7095; 0.9847 0.6553 0.9460; 0.1560 0.9331 0.9346; 0.3339 0.0079 0.2279; 0.5018 0.2461 0.2104; 0.3301 0.1859 0.4568; 0.5177 0.4120 0.4462; 0.3331 0.9870 0.6923; 0.5194 0.2410 0.6894; 0.3232 0.1757 0.9417; 0.5005 0.4285 0.9514; 0.3317 0.4846 0.2057; 0.4989 0.7711 0.1835; 0.3321 0.6836 0.4625; 0.5189 0.9113 0.4440; 0.3192 0.4882 0.6879; 0.5153 0.7570 0.6927; 0.3447 0.6566 0.9537; 0.4961 0.9065 0.9342; 0.6663 0.0032 0.2018; 0.8324 0.2300 0.1954; 0.6690 0.1605 0.4458; 0.8339 0.4134 0.4660; 0.6699 0.9930 0.6974; 0.8348 0.2211 0.6836; 0.6812 0.1692 0.9345; 0.8296 0.4124 0.9716; 0.6531 0.4976 0.1932; 0.8265 0.7732 0.1800; 0.6715 0.6691 0.4501; 0.8345 0.9156 0.4460; 0.6597 0.5218 0.6881; 0.8342 0.7531 0.6990; 0.6685 0.6684 0.9478; 0.8512 0.9114 0.9353"}}, "run_times": ["one phase's search with PET-MAD, and its r²SCAN+rVV10 relaxations in our DFT code, 6 runs (96 atoms): 116 to 250 s each on 8 vCPUs (AMD EPYC, Intel Xeon).", "one route's r²SCAN+rVV10 relaxations and elastic bands in our DFT code, with starts and steps from PET-MAD (96 atoms): 620 s on 8 vCPUs (AMD EPYC).", "r²SCAN+rVV10 single points in our DFT code, with a search for lower electronic states and Bader charges (96 atoms): 786 s on 8 vCPUs (Intel Xeon).", "the phases, bands and saddle relaxed again in r²SCAN, in our DFT code, with steps from PET-MAD (96 atoms): 439 s on 8 vCPUs (AMD EPYC).", "r²SCAN single points in our DFT code, with a search for lower electronic states (96 atoms): 320 s on 8 vCPUs (Intel Xeon).", "the phases, bands and saddle relaxed again in PBEsol, in our DFT code, with steps from PET-MAD (96 atoms): 440 s on 8 vCPUs (Intel Xeon).", "PBEsol single points in our DFT code, with a search for lower electronic states (96 atoms): 99 s on 8 vCPUs (Intel Xeon).", "the phases, bands and saddle relaxed again in LDA, in our DFT code, with steps from PET-MAD (96 atoms): 351 s on 8 vCPUs (AMD EPYC).", "LDA single points in our DFT code, with a search for lower electronic states (96 atoms): 66 s on 8 vCPUs (Intel Xeon).", "HSE06 single points in our DFT code, with a search for lower electronic states (96 atoms): 36 s on one H100."]}